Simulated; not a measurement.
{"formula": "Y3ScIr4", "space_group": "P4/mmm", "property": "plasma frequency and Fermi velocity", "method": {"name": "r²SCAN", "program": "The DFT code and BoltzTraP2 26.3.1", "known_error": "In our tests on 28 metals, its plasma frequencies missed the measured ones by 13% in the median and were mostly too high, most of all in the magnets Fe and FeSn, at 1.7 and 2.6 times the measured."}, "notes": ["BoltzTraP2 interpolated the bands from 2175 irreducible k-points. The sums over the Fermi surface are at 300 K, without spin–orbit coupling. The plasma frequency is Drude's, unscreened. All electrons are taken to have one mean free path λ, which isn't calculated. Correlations that make electrons heavier are left out."], "values": {"plasma_frequency_eV": 5.34, "rms_fermi_velocity_1e5_m_per_s": 8.88, "resistivity_times_mean_free_path_1e-16_ohm_m2": 15.9, "lowest_plasma_frequency_eV": 4.79, "highest_plasma_frequency_eV": 6.3, "resistivity_times_mean_free_path_along_best_axis_1e-16_ohm_m2": 10.7, "resistivity_times_mean_free_path_along_worst_axis_1e-16_ohm_m2": 21.1}, "structure": {"cell": {"a": 3.311, "c": 13.895}, "sites": [["Y", "1a", 0, 0, 0], ["Y", "2g", 0, 0, 0.2565], ["Sc", "1b", 0, 0, 0.5], ["Ir", "2h", 0.5, 0.5, 0.1289], ["Ir", "2h", 0.5, 0.5, 0.3884]], "relaxed_in": "r²SCAN", "starting_structure": "a calculated one from the Alexandria database"}, "ground_state": {"method": "r²SCAN", "program": "dft", "energy_above_hull_meV_per_atom": 20, "magnetic_order": "none"}, "notes_on_the_results": {"notes": ["The plasma frequency is 4.79 eV in the ab plane and 6.30 along c, with a root mean square of 5.34. On their own k-mesh, these sums have 0.26 states per eV and atom at the Fermi level.", "The resistivity times λ is 21.1 × 10⁻¹⁶ Ω m² in the ab plane and 10.7 along c, with a harmonic mean of 15.9."]}, "run_times": {"this_property": ["r²SCAN single point with band energies, 2 runs (8 atoms, 288 k-points): 16 s (bands at 63 k-points) and 23 s (bands at 144 k-points) on 4 vCPUs (AMD EPYC).", "r²SCAN single point with band energies, 8 runs (8 atoms, 288 k-points): from 13 s (bands at 360 k-points) to 22 s (bands at 1,087 k-points) on 16 vCPUs (AMD EPYC), summing to 2.1 min.", "BoltzTraP2, band interpolation and Boltzmann transport, 5 runs (8 atoms): from 21 s (11 bands, 144 irreducible k-points) to 55 s (11 bands, 2,175 irreducible k-points) on 4 vCPUs (AMD EPYC), summing to 2.5 min.", "Together these used 47 vCPU-minutes."]}}